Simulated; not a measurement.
{"title": "Cd dissolved in NiSi", "series": ["Cd in silicides, between the sites", "Cd in silicides, on a metal's site", "Cd in silicides, on a non-metal's site", "Guests in NiSi, between the sites", "Guests in NiSi, on the Ni site", "Guests in NiSi, on the Si site"], "method": "Plane-wave PAW DFT in our DFT code, in a neutral periodic cell of the ideal crystal, of fixed size, at 0 K, with no zero-point energy or spin–orbit coupling. The learned potential PET-MAD-S 1.6 proposed starting structures, and gives none of the values. r²SCAN relaxed them with quicker settings: a 2×2×2 k-mesh, a smearing of 0.2 eV, coarser grids, larger cores for a host's late metals, and plane waves that fade out around 390 eV. r²SCAN's energies are single points at those structures, on a 6×6×6 mesh (interpolated from a coarser one) with that cutoff at 510 eV and a search for lower electronic and magnetic states, and are extrapolated from a smearing of 0.1 eV to none. PBEsol, RPBE and optB86b-vdW gave single points on the coarse mesh, with spin only where r²SCAN has moments and with those structures stretched to each one's own lattice, and take r²SCAN's correction for the mesh.", "definitions": "A solution energy is that of putting one guest atom in the crystal, and is positive where that costs energy. The guest comes from hexagonal close-packed Cd. A removed host atom goes to a reservoir at either of two limits. Each is where the host meets that pure element (face-centred cubic Ni; diamond-cubic Si) or, if that comes first, where the other element's vacancies cost nothing. Each method has its own limits, which are named as in r²SCAN. These are outer bounds, which ignore antisites, the host's other compounds and any that the guest would form. A relaxation volume is by how much the defect would swell the crystal at a fixed shape (which the bulk modulus also assumes), from the cell's pressure. The strain energy is roughly what that swelling would take off the solution energy, and hasn't been taken off. A route's highest saddle includes the making of any vacancy, and so is its activation energy in equilibrium, along its easiest direction. Routes and sites that aren't listed aren't compared, and may be lower.", "known_errors": "These solution energies haven't been checked against measurements. Interstitials' barriers in compounds haven't been checked against measurements. In compounds, activation energies were on average 51% off the measured ones, and 9 of 10 were too high. That misses our mark for the values. In tests, a final mesh 1.6 times as dense moved 9 solution energies by 0.03 eV on average (0.9% of their size, and 0.06 eV at most). Cells of twice the size moved 15 solution energies by 0.05 eV on average (1.4% of their size, and 0.19 eV at most). VASP in our DFT code's place moved 9 solution energies by 0.01 eV on average (0.3% of their size, and 0.03 eV at most).", "doubts": ["Some of these results are doubtful; see the notes after them."], "host": {"name": "NiSi", "structure": "MnP type", "space_group": "Pnma (62)", "r²SCAN lattice constants, Å": [5.113, 3.343, 5.57], "r²SCAN bulk modulus, GPa": 182, "supercell": "96 sites, at least 11.14 Å from their images", "formation energy, eV per atom": {"r²SCAN": -0.47, "PBEsol": -0.59, "RPBE": -0.46, "optB86b-vdW": -0.49}, "r²SCAN mean Bader charges, e": {"Ni": -0.53, "Si": 0.53}, "r²SCAN chemical potentials, in eV from the pure elements'": {"Ni-rich": {"Ni": 0.0, "Si": -0.95}, "Si-rich": {"Ni": -0.95, "Si": 0.0}}}, "sites": {"on the Ni site": {"solution energy, eV": {"against pure Ni": {"r²SCAN": 3.65, "PBEsol": 3.51, "RPBE": 3.46, "optB86b-vdW": 3.44}, "Ni-rich": {"r²SCAN": 3.65, "PBEsol": 3.51, "RPBE": 3.46, "optB86b-vdW": 3.44}, "Si-rich": {"r²SCAN": 2.7, "PBEsol": 2.33, "RPBE": 2.54, "optB86b-vdW": 2.46}}, "agreement": "r²SCAN, PBEsol, RPBE and optB86b-vdW put its value against pure Ni from 3.44 to 3.65 eV, a spread of 6% of r²SCAN's value.", "in r²SCAN": {"guest's nearest atoms' distances, Å": {"Si": [2.48, 2.55, 2.55, 2.57, 2.57, 2.67], "Ni": [2.64, 2.66, 2.69, 2.69]}, "guest's Bader charge, e": 0.05, "guest's Bader volume, Å³": 15.1, "guest's moment, μB": 0.0, "relaxation volume, Å³": 13.3, "those distances in the perfect crystal, Å": {"Si": [2.26, 2.31, 2.31, 2.36, 2.39, 2.39], "Ni": [2.65, 2.65, 2.69, 2.69]}, "guest's distance from the site, Å": 0.05, "largest move of a host atom, Å": 0.25, "strain energy of the fixed cell, eV": 0.09, "atoms around the guest (x y z from it, Å)": "Si 1.85 0.00 1.66; Si 1.04 1.81 -1.46; Si 1.04 -1.82 -1.46; Si -1.73 -1.80 0.60; Si -1.73 1.80 0.61; Ni -2.54 0.00 -0.73; Ni 2.56 0.00 -0.73; Si -0.99 0.00 -2.48; Ni 0.07 1.69 2.09; Ni 0.07 -1.69 2.09; Ni 0.00 -3.31 -0.06; Ni 0.00 3.32 -0.06; Si -0.88 0.00 3.34"}}, "on the Si site": {"solution energy, eV": {"against pure Si": {"r²SCAN": 1.55, "PBEsol": 1.75, "RPBE": 1.52, "optB86b-vdW": 1.45}, "Ni-rich": {"r²SCAN": 0.6, "PBEsol": 0.57, "RPBE": 0.59, "optB86b-vdW": 0.47}, "Si-rich": {"r²SCAN": 1.55, "PBEsol": 1.75, "RPBE": 1.52, "optB86b-vdW": 1.45}}, "agreement": "r²SCAN, PBEsol, RPBE and optB86b-vdW put its value against pure Si from 1.45 to 1.75 eV, a spread of 19% of r²SCAN's value.", "in r²SCAN": {"guest's nearest atoms' distances, Å": {"Ni": [2.48, 2.49, 2.49, 2.51, 2.51, 2.59], "Si": [2.74, 2.74, 3.0, 3.1, 3.21, 3.21]}, "guest's Bader charge, e": 0.31, "guest's Bader volume, Å³": 14.7, "guest's moment, μB": 0.0, "relaxation volume, Å³": 7.9, "those distances in the perfect crystal, Å": {"Ni": [2.26, 2.31, 2.31, 2.36, 2.39, 2.39], "Si": [2.65, 2.65]}, "guest's distance from the site, Å": 0.14, "largest move of a host atom, Å": 0.24, "strain energy of the fixed cell, eV": 0.03, "atoms around the guest (x y z from it, Å)": "Ni -1.74 0.00 1.77; Ni 1.11 1.86 -1.23; Ni 1.11 -1.86 -1.24; Ni -1.65 1.82 -0.50; Ni -1.65 -1.82 -0.50; Ni 0.97 0.00 2.40; Si 1.89 1.68 1.05; Si 1.89 -1.69 1.05; Si -2.49 0.00 -1.67; Si 2.59 0.00 -1.71; Si -0.66 -1.71 -2.64; Si -0.66 1.71 -2.64; Si 0.05 3.32 0.15; Si 0.05 -3.32 0.14; Ni 0.93 0.00 -3.23; Si -0.66 -1.65 2.92; Si -0.66 1.65 2.92"}}, "added, as an interstitial": {"solution energy, eV": {"r²SCAN": 3.56, "PBEsol": 3.47, "RPBE": 3.37, "optB86b-vdW": 3.39}, "agreement": "r²SCAN, PBEsol, RPBE and optB86b-vdW put it from 3.37 to 3.56 eV, a spread of 5% of r²SCAN's value.", "in r²SCAN": {"form": "The guest is on a site of Ni, 0.08 Å from its centre. An atom of Ni (2.5 Å from the guest) lies off the sites, 2.16 Å from an atom of Si.", "guest's nearest atoms' distances, Å": {"Si": [2.49, 2.56, 2.56, 2.7, 2.7, 2.81], "Ni": [2.51, 2.66, 2.67, 2.67, 2.76]}, "guest's Bader charge, e": 0.21, "guest's Bader volume, Å³": 14.7, "guest's moment, μB": 0.0, "relaxation volume, Å³": 25.3, "atoms around the guest (x y z from it, Å)": "Si -1.87 0.00 -1.64; Ni -1.03 -0.01 2.29; Si 1.72 1.80 -0.57; Si 1.72 -1.81 -0.57; Ni 2.55 0.00 0.75; Ni -0.08 -1.71 -2.05; Ni -0.08 1.71 -2.05; Si -1.05 2.00 1.48; Si -1.05 -2.01 1.47; Ni -2.68 0.00 0.62; Si 1.13 0.00 2.57; Ni 0.02 3.35 0.06; Ni 0.02 -3.36 0.06; Si 0.88 0.00 -3.28", "strain energy of the fixed cell, eV": 0.32}}}, "compared": {"Ni-rich": {"lowest of these sites": {"r²SCAN": "Si site", "PBEsol": "Si site", "RPBE": "Si site", "optB86b-vdW": "Si site"}, "each route's highest saddle over the guest on its lowest site, eV": {"as an interstitial": {"r²SCAN": 5.11, "PBEsol": 5.12, "RPBE": 4.74, "optB86b-vdW": 5.02}, "by Si vacancies": {"r²SCAN": 2.14, "PBEsol": 2.43, "RPBE": 1.9, "optB86b-vdW": 2.24}}, "lowest of these routes": {"r²SCAN": "by Si vacancies", "PBEsol": "by Si vacancies", "RPBE": "by Si vacancies", "optB86b-vdW": "by Si vacancies"}}, "Si-rich": {"lowest of these sites": {"r²SCAN": "Si site", "PBEsol": "Si site", "RPBE": "Si site", "optB86b-vdW": "Si site"}, "each route's highest saddle over the guest on its lowest site, eV": {"as an interstitial": {"r²SCAN": 4.16, "PBEsol": 3.94, "RPBE": 3.81, "optB86b-vdW": 4.04}, "by Si vacancies": {"r²SCAN": 3.09, "PBEsol": 3.61, "RPBE": 2.82, "optB86b-vdW": 3.22}}, "lowest of these routes": {"r²SCAN": "by Si vacancies", "PBEsol": "by Si vacancies", "RPBE": "by Si vacancies", "optB86b-vdW": "by Si vacancies"}}}, "notes_on_the_results": {"doubts": ["The route by Si vacancies has doubts, which its own record lists."]}, "run_times": ["r²SCAN relaxation of the perfect supercell, in our DFT code (96 atoms): 26 s on 16 vCPUs (AMD EPYC).", "r²SCAN single points at the full cutoff, on the fine mesh with a search for lower electronic states, and on the coarse mesh, in our DFT code (96 atoms): 934 s on 16 vCPUs (AMD EPYC).", "single points in PBEsol, RPBE, optB86b-vdW, in our DFT code (96 atoms): 66 s on 8 vCPUs (AMD EPYC).", "relaxations of a reference crystal or molecule in each functional, in our DFT code, 8 runs (1 to 8 atoms): 6 to 66 s each on 8 vCPUs (AMD EPYC).", "a search for single sites' forms with the learned potential PET-MAD-S 1.6, which only proposes structures, 2 runs (96 atoms): 78 to 101 s each on 4 vCPUs (AMD EPYC).", "r²SCAN relaxations of one site, in our DFT code, 2 runs (96 atoms): 47 to 79 s each on 8 vCPUs (AMD EPYC 9755, Intel Xeon Platinum 8488C).", "r²SCAN single points at the full cutoff, on the fine mesh with a search for lower electronic states, and on the coarse mesh, in our DFT code, 12 runs (96 to 97 atoms): 35 to 57 s each on one H100.", "single points in PBEsol, RPBE, optB86b-vdW, in our DFT code, 3 runs (96 to 97 atoms): 11 to 48 s each on one H100.", "a search for forms and paths with the learned potential PET-MAD-S 1.6, which only proposes structures, 2 runs (97 atoms): 1,176 to 1,274 s each on 8 vCPUs (AMD EPYC, Intel Xeon).", "a stretch of the search for the lowest path, which is many r²SCAN relaxations and elastic bands, in our DFT code (97 atoms): 279 s on one H100."]}